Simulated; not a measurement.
{"formula": "AgInGa2Br8", "space_group": "P-3", "property": "refractive index and optical absorption", "method": {"name": "r²SCAN+rVV10 by independent particles, moved to HSE06's gap, without excitons, local fields, phonons or spin–orbit coupling", "program": "dft", "known_error": "In our tests on 54 crystals with direct gaps over 1.2 eV, it missed the refractive index measured below the gap by 3% on average, while Abbe numbers were about a quarter too high, and absorption near the edge was often only half the measured."}, "notes": ["The onsets share the error of HSE06's gap. In our tests on 80 compounds of Cu or Ag, HSE06 missed the measured gap by 0.35 eV on average, and was usually too narrow.", "The remaining notes are on the crystal's structure and ground state.", "r²SCAN+rVV10 puts Cu's and Ag's filled d levels too high, so such a compound's gap is typically 1 to 2 eV too narrow, and can close."], "values": {"refractive_index_at_long_wavelengths": 1.98, "electronic_permittivity": 3.93, "refractive_index_at_589_nm": 2.04, "refractive_index_at_589_nm_by_polarisation": {"across c": 2.05, "along c": 2.03}, "birefringence_at_long_wavelengths": 0.01, "birefringence_at_589_nm": 0.013, "abbe_number": 23, "onset_of_direct_absorption_at_1_per_μm_eV": 4.3, "onset_above_band_gap_eV": 0.51, "onset_of_direct_absorption_at_10_per_μm_eV": 4.64, "direct_absorption_at_589_nm_per_μm": 0, "efficiency_of_an_ideal_solar_cell_0.5_μm_thick_by_direct_absorption_percent": 0.0}, "structure": {"cell": {"a": 6.631, "c": 9.585}, "sites": [["Ag", "1a", 0, 0, 0], ["In", "1b", 0, 0, 0.5], ["Ga", "2d", "1/3", "2/3", 0.2556], ["Br", "2d", "1/3", "2/3", 0.4987], ["Br", "6g", -0.0063, 0.3336, 0.1812]], "relaxed_in": "r²SCAN+rVV10", "starting_structure": "a calculated one from the Alexandria database"}, "ground_state": {"method": "r²SCAN+rVV10", "program": "dft", "energy_above_hull_meV_per_atom": 19, "magnetic_order": "none"}, "notes_on_the_results": {"notes": ["Every transition is moved up by 0.87 eV, which makes the least direct gap 3.87 eV, as in HSE06. The band gap in HSE06 is 3.79 eV, and without phonons nothing is absorbed between the two.", "The transition across r²SCAN+rVV10's least direct gap, at Γ, is forbidden or nearly so: its Kane energy 2|p|²/m is under 0.01 eV. The first transition at that point whose mean Kane energy is 1 eV or more lies 0.85 eV higher.", "Direct absorption that is under 1 per μm, but can still matter in a thick piece, begins at the least direct gap of 3.87 eV.", "Some polarisation reaches 1 per μm at 4.25 eV, and at 4.34 eV all of them do, a spread of 0.09 eV. By axis, it is first reached at 4.34 eV across c and 4.25 eV along c.", "Up to 11 eV, the mean ε₂, smoothed by 0.1 eV, has peaks of 2.3 at 4.9 eV, 6.2 at 6.0 eV and 5.7 at 8.7 eV."]}, "run_times": {"this_property": ["HSE06 single point (12 atoms, 24 k-points): 14 s on 16 vCPUs (Intel Xeon).", "r²SCAN+rVV10 single point with independent-particle optics (12 atoms, 48 k-points, 121 bands, k·p interpolation between the k-points): 76 s on 4 vCPUs (Intel Xeon).", "r²SCAN+rVV10 single point with independent-particle optics (12 atoms, 48 k-points, 1 k-point for the optics, 27 empty bands): 53 s on 4 vCPUs (Intel Xeon).", "Together these used 12 vCPU-minutes."]}}